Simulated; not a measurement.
{"formula": "Ti4GaPN2", "space_group": "P-6m2", "property": "electric field gradients and quadrupole couplings", "method": {"name": "r²SCAN", "program": "dft", "known_error": "In our tests on 74 crystals, 83 quadrupole couplings of various elements lay typically 10% from the measured ones, and within 25% four times in five, though small ones can be far off."}, "notes": ["The gradients are for atoms at rest. Vzz is the tensor's principal value of largest size. A coupling is the size of eQVzz/h, for the isotope's tabulated quadrupole moment Q (Stone, IAEA, INDC(NDS)-0833, 2021). A site's number counts its element's sites in the structure's order."], "caution": "Some of these results are doubtful; see the notes after them.", "structure": {"cell": {"a": 3.077, "c": 12.246}, "sites": [["Ti", "2g", 0, 0, 0.3602], ["Ti", "2h", "1/3", "2/3", 0.1748], ["Ga", "1a", 0, 0, 0], ["P", "1d", "1/3", "2/3", 0.5], ["N", "2i", "2/3", "1/3", 0.264]], "relaxed_in": "r²SCAN", "starting_structure": "a calculated one from the Open Quantum Materials Database"}, "values": {"sites": {"Ti1": {"Vzz_1e21_V_per_m2": -0.5, "asymmetry": 0.0, "isotope": "49Ti", "quadrupole_coupling_size_MHz": 2.97, "highest_NQR_line_MHz": 0.636}, "Ti2": {"Vzz_1e21_V_per_m2": 1.03, "asymmetry": 0.0, "isotope": "49Ti", "quadrupole_coupling_size_MHz": 6.18, "highest_NQR_line_MHz": 1.32}, "Ga": {"Vzz_1e21_V_per_m2": -15.3, "asymmetry": 0.0, "Vzz_axis": "along c", "isotope": "69Ga", "quadrupole_coupling_size_MHz": 63.2, "highest_NQR_line_MHz": 31.6}, "P": {"Vzz_1e21_V_per_m2": -2.66, "asymmetry": 0.0}, "N": {"Vzz_1e21_V_per_m2": 0.05, "asymmetry": 0.0, "isotope": "14N", "quadrupole_coupling_size_MHz": 0.026, "highest_NQR_line_MHz": 0.019}}}, "ground_state": {"method": "r²SCAN", "program": "dft", "energy_above_hull_meV_per_atom": 51, "magnetic_order": "none"}, "notes_on_the_results": {"notes": ["By Löwdin's projections, Ga's p orbital along the axis of Vzz holds 1.09 electrons, and the two across it 0.66 each on average. These counts move charge from anions to cations, so they compare only between sites with like neighbours, and to about 0.03 electron. In our tests such counts followed large changes of a gradient, but not always those of about 10%.", "At Ti1, Ti2, P and N, a coarser mesh of k-points may change the gradient by up to a quarter, or by 0.04 × 10²¹ V/m² where it is small."]}, "run_times": {"this_property": ["r²SCAN single point with electric field gradients (8 atoms, 5,103 k-points): 17 s on 16 vCPUs (Intel Xeon).", "r²SCAN single point with electric field gradients (8 atoms, 2,646 k-points): 65 s on 4 vCPUs (Intel Xeon).", "r²SCAN single point (8 atoms, 1,024 k-points): 40 s on 4 vCPUs (Intel Xeon).", "Together these used 12 vCPU-minutes."]}}